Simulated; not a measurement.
{"formula": "MgGa2", "space_group": "Cmmm", "property": "orbital make-up of the electronic states", "method": {"name": "r²SCAN, with Löwdin's projections of the states", "program": "our DFT code", "known_error": "In our tests on 61 crystals, our DFT code and VASP agreed within 0.05 eV on a centre and 1 point on a share nine times in ten, but another choice of orbitals often changes a share by 10 to 60% of itself, and typically moves a centre by 0.1 eV, or by 0.3 for an early metal's d and 0.7 for a metal's p."}, "notes": ["Our DFT code projects the states on free atoms' orbitals, made orthogonal by Löwdin's method, and our own script averages over energy, so counts and shares are approximate.", "A shell's centre is the mean energy of the middle 80% of its filled states, over all its element's atoms, and its marks are the means around their 10% and 90% points. Its count includes its share of the bonds, so a formally empty shell has one too.", "Energies are from the Fermi level, and states are counted down to −17 eV. A shell may have gaps between its marks, so its centre is a mean and needn't be a level. Weight in a distant band can pull a mark far out, and the centre too.", "Densities of states are of both spins, and are converged to about 5%, except beside narrow peaks and in dips. Those at the Fermi level are averaged over about 0.1 eV, so beside a steep edge they take in its tail.", "The rest of the states lies in shells that aren't named, such as most elements' outer s, or in no orbital, as between the atoms. Most metals' empty p shells aren't projected on, so their neighbours' counts and shares take in part of that weight."], "values": {"filled_shells": {"Ga 4s": {"electrons_per_atom": 1.3, "centre_eV": -5.77, "lower_mark_eV": -9.7, "upper_mark_eV": -1.3}, "Ga 4p": {"electrons_per_atom": 2.3, "centre_eV": -3.7, "lower_mark_eV": -8.3, "upper_mark_eV": -0.7}}, "states_at_the_fermi_level_per_eV_per_atom": 0.33, "mean_states_per_eV_per_atom_in_ranges_from_the_fermi_level": {"−1.5 to 0 eV": 0.33, "−0.3 to 0 eV": 0.31, "0 to 0.3 eV": 0.34, "0 to 1.5 eV": 0.36}, "shares_at_the_fermi_level_percent": {"Ga 4p": 64, "Ga 4s": 22, "the rest": 15}, "states_at_the_fermi_level_per_eV_per_atom_of_its_element": {"Ga 4s": 0.11, "Ga 4p": 0.31}}, "structure": {"cell": {"a": 4.13, "b": 12.656, "c": 4.143}, "sites": [["Mg", "4i", 0, 0.3403, 0], ["Ga", "2a", 0, 0, 0], ["Ga", "2c", 0.5, 0, 0.5], ["Ga", "4j", 0, 0.1711, 0.5]], "relaxed_in": "r²SCAN", "starting_structure": "a calculated one from the Alexandria database"}, "ground_state": {"method": "r²SCAN", "program": "our DFT code", "energy_above_hull_meV_per_atom": 83, "magnetic_order": "none"}, "notes_on_the_results": {"notes": ["Within 1.5 eV of the Fermi level the density of states, per eV and atom and averaged over about 0.1 eV, is highest (0.37) at +0.95 eV. Within 1.5 eV of the Fermi level it is lowest (0.31) at −0.10 eV.", "The remaining notes are on the crystal's structure and ground state.", "The crystal's relaxation began in space group P2/m with 6 atoms in the primitive cell, and ended within 0.03 Å of the higher symmetry of space group Cmmm.", "The crystal lies 83 meV per atom above another structure of this formula, a measured one (COD 1523559) in space group P6_3/mmc."]}, "run_times": {"this_property": ["Our DFT code, r²SCAN single point with density of states (6 atoms, 9×9×9 k-mesh, 4,624-point k-mesh for the density of states): 14 s on 16 vCPUs (Intel Xeon)."]}}